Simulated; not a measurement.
{"step": "acac* + N2H4* → Hacac* + NH2NH*", "abbreviations": {"Hacac": "acetylacetone (enol), C5H8O2", "acac": "acetylacetonate, C5H7O2"}, "face": "Mo(321)", "about": "Part of a network of reactions for the thermal atomic layer deposition of Mo on itself. The slab was cut from the crystal at rev-vdW-DF2's lattice (a = 3.149 Å), and is 8.2 Å thick, with its lowest 45% of atoms held. It has narrow (110) terraces, between close-packed steps. In rev-vdW-DF2's tests of this slab with Cl, CO and an adatom, a finer k-mesh than the energies' moved an energy of adsorption by up to 0.02 eV (0.9%), a wider cell (where the site was the same) by 0.010 eV (0.5%), and more held layers by 0.007 eV (0.4%), where the percentages are of those energies' mean size.", "method": "Plane-wave PAW DFT in our DFT code. rev-vdW-DF2 made the structures and vibrations, from starts that learned potentials proposed, and r²SCAN+rVV10, optB88-vdW and RPBE are single points on those structures. optB88-vdW is close kin to rev-vdW-DF2, so their agreement shows little, and RPBE has no dispersion, so it binds large fragments too weakly. A star marks what is adsorbed. Each fragment is alone in its cell on a clean face, where a film that grows is crowded and rough. Energies are electronic, with no zero-point energy unless they say so. The slab is Mo66, with its lowest 30 atoms held, in a cell of 1.11 nm² by 25 Å, with a dipole correction. Its k-mesh is 2×2 shifted for structures and 3×3 for energies, which are extrapolated from a Gaussian smearing of 0.2 eV. Each energy had a search for lower electronic states. rev-vdW-DF2's also tested for a magnet, and the other methods have spin only where it found one. Wavenumbers are with the slab held still, so by the reduced mass the stretch of a bond to one of its atoms is too low, by up to about half where that atom is much the lighter. Reactants and products are each at their lowest found, and apart, from runs that aren't among those timed here. Atoms count as bonded within 1.22 times the sum of their covalent radii plus 0.1 Å, and hollows of different stacking aren't told apart.", "search": "The learned potential PET-MAD began 18 scans and 40 guesses with the bonds half made, and refined the lowest, which it also tried at 24 other places. Another learned potential climbed from 32 copies of the lowest tops. DFT tried 3 of the lowest paths, and a lower one may exist. Moves between sites and conformers are taken to be faster than the step. One calculator jumped between all these structures, which is the likely cause of any warning on its trajectory's energy.", "known_errors": ["Against 15 barriers of small molecules on Ru, Rh, Ir and NiAl, derived from measurements (three are those of functionals that match molecular beams, one of them RPBE), the mean absolute error was 0.41 eV (46% of the mean size) in rev-vdW-DF2, 0.50 (55%) in r²SCAN+rVV10, 0.35 (39%) in optB88-vdW and 0.16 (18%) in RPBE. On average rev-vdW-DF2 put the 7 from the gas 0.56 eV (77%) too low, the 5 splittings on the surface 0.29 eV (31%) too low and the 3 recombinations 0.28 eV (22%) too high. In rev-vdW-DF2, 29 differences between them of over 0.2 eV (0.87 on average) were 58% off, and 86% had the right sign. So rev-vdW-DF2 missed our pass mark (0.2 eV and 25%, with differences under 50% off and 85% right in sign). RPBE met it. Trends between faces are barely tested. No measured case had a halogen, a precursor or a large ligand, or was on Mo or a silicide.", "A random 162 steps were searched again on PET-MAD alone, about three times as hard and from another seed. In rev-vdW-DF2 its top was over 0.1 eV lower (about 14% of a typical barrier) in 24, and that much higher in 11. Only 10 of the lower ones were converged saddles that lead to the products, and those were at most 0.5 eV lower.", "As a test of the program alone, VASP made r²SCAN+rVV10 single points on the same structures for 1099 steps of smaller fragments without spin. Its barriers differed from our DFT code's by a mean 0.004 eV (0.6% of their mean size), and by at most 0.03."], "outcome": "The top is a saddle that was converged on DFT's forces, with a negative curvature along its mode. DFT relaxations from its two sides gave the structures before and after it. Those could stop at 0.05 eV/Å, so either may be a shelf and no true minimum.", "top_above_the_reactants_eV": {"rev-vdW-DF2": 1.2, "r²SCAN+rVV10": 1.34, "optB88-vdW": 1.14, "RPBE": 1.31, "range": "0.20 eV, 16% of their mean size (0.20 eV without RPBE)"}, "reaction_energy_eV": {"rev-vdW-DF2": 0.13, "r²SCAN+rVV10": 0.12, "optB88-vdW": 0.09, "RPBE": -0.02, "range": "0.15 eV, of values near zero (0.04 eV without RPBE)", "signs": "too near zero to tell"}, "rates": {"about": "By transition-state theory, at kT/h over the highest in free energy of the top and the two sides, with no tunnelling, diffusion or count of equivalent paths. Where two fragments meet, a constant is per site, and is to be multiplied by both coverages. The adsorbate's atoms vibrate harmonically on a rigid slab, with imaginary modes and those under 50 cm⁻¹ raised to that, which understates the entropy of what is loosely bound.", "°C": [200, 300, 400], "forward": {"rev-vdW-DF2_zero_point_change_to_the_top_eV": -0.15, "rev-vdW-DF2_prefactor_over_the_top_at_300_°C_per_s": "2.9e+12", "log10_rate_constant_per_s": {"rev-vdW-DF2": [1.3, 3.2, 4.6], "r²SCAN+rVV10": [-0.3, 2.0, 3.6], "optB88-vdW": [1.8, 3.7, 5.0], "RPBE": [0.1, 2.3, 3.8], "range": [2.1, 1.7, 1.4], "range_without_RPBE": [2.1, 1.7, 1.4]}}, "backward": {"rev-vdW-DF2_zero_point_change_to_the_top_eV": -0.17, "rev-vdW-DF2_prefactor_over_the_top_at_300_°C_per_s": "2.3e+12", "log10_rate_constant_per_s": {"rev-vdW-DF2": [2.8, 4.5, 5.7], "r²SCAN+rVV10": [1.2, 3.1, 4.5], "optB88-vdW": [2.9, 4.6, 5.7], "RPBE": [0.0, 2.2, 3.7], "range": [2.9, 2.4, 2.0], "range_without_RPBE": [1.7, 1.5, 1.2]}}}, "in_rev-vdW-DF2": {"apart": {"acac*": "C to 1 Mo; O to 2 Mo (×2); C to 2 Mo (×2)", "N2H4*": "N to 1 Mo (×2)", "Hacac*": "C to 1 Mo (×2); O to 2 Mo; C to 2 Mo; O to 1 Mo", "NH2NH*": "N to 2 Mo; N to 1 Mo"}, "along_the_path": {"before": {"eV_against_the_top_on_the_structures_mesh": -0.72, "parting_N18–H19_Å": 1.03, "forming_O6–H19_Å": 4.42, "bonded": "C to 1 Mo (×2); O to 2 Mo (×2); C to 2 Mo; N to 1 Mo (×2)"}, "top": {"eV_against_the_top_on_the_structures_mesh": 0.0, "parting_N18–H19_Å": 1.43, "forming_O6–H19_Å": 1.18, "bonded": "C to 1 Mo (×2); O to 1 Mo; C to 2 Mo; O to 2 Mo; N to 1 Mo (×2)"}, "after": {"eV_against_the_top_on_the_structures_mesh": -0.24, "parting_N18–H19_Å": 2.94, "forming_O6–H19_Å": 0.98, "bonded": "C to 1 Mo (×2); O to 1 Mo; C to 2 Mo; O to 2 Mo; N to 1 Mo (×2)"}}, "at_the_top": {"bonds_to_the_slab_Å": {"C5–Mo(s)": [2.27], "O6–Mo(s)": [2.2], "C7–Mo(s)": [2.46, 2.61], "C9–Mo(s)": [2.23], "O14–Mo(s)": [2.03, 2.37], "N15–Mo(s)": [2.3], "N18–Mo(s)": [2.19]}, "own_bonds_Å": {"C1–C5": 1.52, "C5–O6": 1.44, "C5–C7": 1.49, "C7–C9": 1.44, "C9–C10": 1.51, "C9–O14": 1.36, "N15–N18": 1.49, "O6–H19": 1.18}, "bader_charge_e": -1.65, "bader_charges_e": {"C1": 0.01, "C5": 0.25, "O6": -1.09, "C7": -0.19, "C9": 0.41, "C10": 0.04, "O14": -1.12, "N15": -0.77, "N18": -0.8}, "work_function_eV": {"clean": 4.45, "with_it": 3.45}, "d_band_centre_of_the_bonded_atoms_when_clean_eV": -0.17, "largest_move_of_a_slab_atom_Å": 0.21, "wavenumbers_cm-1": "897i 102 112 126 126 135 185 203 207 219 233 273 291 319 336 362 393 409 421 459 516 552 591 639 658 720 836 848 859 920 971 989 1013 1052 1095 1132 1147 1175 1242 1290 1299 1347 1354 1385 1395 1414 1437 1445 1518 1592 2698 2879 2904 2973 3004 3018 3025 3180 3310 3342", "structure_Å": "C1 0.00 0.00 2.00; H2 -0.89 0.63 1.88; H3 -0.22 -1.01 1.57; H4 0.18 -0.16 3.09; C5 1.21 0.62 1.33; O6 2.34 -0.26 1.43; C7 1.30 2.05 1.73; H8 0.32 2.37 2.12; C9 2.30 2.99 2.17; C10 2.09 3.84 3.40; H11 2.66 4.77 3.33; H12 1.03 4.06 3.54; H13 2.45 3.29 4.29; O14 3.59 2.93 1.73; N15 2.52 -3.76 1.82; H16 3.42 -3.31 1.57; H17 2.61 -4.12 2.77; N18 1.48 -2.70 1.77; H19 1.98 -1.37 1.62; H20 0.98 -2.75 2.67; Mo(s) 1.21 1.64 -0.69; Mo(s) 3.22 -0.26 -0.59; Mo(s) 2.13 3.98 0.18; Mo(s) 4.32 2.06 0.05; Mo(s) 2.37 -5.29 0.10; Mo(s) 0.30 -3.37 0.06"}}, "run_times": ["a search for a fragment's poses with the learned potential PET-MAD (80 atoms): 664 s on 16 vCPUs (Intel Xeon).", "a search for a step's saddles with the learned potential PET-MAD (86 atoms): 1,069 s on 16 vCPUs (AMD EPYC).", "rev-vdW-DF2 search for a saddle and its ends in our DFT code, with the learned potential PET-MAD choosing the steps, 2 runs (86 atoms): 521 to 683 s each on 16 vCPUs (AMD EPYC).", "rev-vdW-DF2 relaxation of a slab in our DFT code (66 atoms): 29 s on 16 vCPUs (AMD EPYC).", "rev-vdW-DF2 single point on a slab in our DFT code, with a search for lower electronic states, 3 runs (66 to 86 atoms): 16 to 320 s each on 16 vCPUs (AMD EPYC).", "r²SCAN+rVV10 single point on a slab in our DFT code, with a search for lower electronic states, 2 runs (66 to 86 atoms): 117 to 257 s each on 16 vCPUs (AMD EPYC).", "optB88-vdW single point on a slab in our DFT code, with a search for lower electronic states, 2 runs (66 to 86 atoms): 36 to 84 s each on 16 vCPUs (AMD EPYC, Intel Xeon).", "RPBE single point on a slab in our DFT code, with a search for lower electronic states, 2 runs (66 to 86 atoms): 34 to 46 s each on 16 vCPUs (AMD EPYC).", "searches for saddles and their ends with a learned potential, and not DFT (86 atoms): 37 s on one shared H100.", "rev-vdW-DF2 force constants of an adsorbate by finite differences in our DFT code, 4 runs (86 atoms): 516 to 1,139 s each on 16 vCPUs (AMD EPYC, Intel Xeon)."]}